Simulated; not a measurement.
{"formula": "V6FeNi", "space_group": "Pm-3", "property": "magnetocrystalline anisotropy and orbital moments", "method": {"name": "r²SCAN with spin–orbit coupling, by second variation with a local stand-in for r²SCAN's exchange–correlation kernel in the spins' response", "program": "dft", "known_error": "We haven't tested its orbital moments against measurements."}, "notes": ["In the calculated order, spins are opposed in all of the Fe–Fe pairs at 4.64 Å and in none at 6.56 Å. The real crystal's pattern can be another.", "Orbital moments are means over a site's atoms, within atomic spheres, in second variation, and positive where parallel to the atom's spin.", "The finest k-mesh has 216 points, with 116 empty bands and a smearing of 0.1 eV.", "The remaining notes are on the crystal's structure and ground state.", "r²SCAN can give a metal moments that are too large, or that the real one lacks, and can choose the wrong order."], "structure": {"cell": {"a": 4.635}, "sites": [["V", "6f", 0.2485, 0, 0.5], ["Fe", "1a", 0, 0, 0], ["Ni", "1b", 0.5, 0.5, 0.5]], "relaxed_in": "r²SCAN", "starting_structure": "a calculated one from the Materials Project"}, "values": {"anisotropy_constant_MJ_per_m3": null, "orbital_moments_μB": {"spins along a": {"Fe": 0.024}}}, "ground_state": {"method": "r²SCAN", "program": "dft", "energy_above_hull_meV_per_atom": 0, "magnetic_order": "antiferromagnetic"}, "notes_on_the_results": {"notes": ["Spin–orbit coupling is added to the collinear state by second variation. In r²SCAN the spin moments within atomic spheres are Fe ±1.48 μB.", "The crystal and its order are cubic, so to second order in the coupling no direction is favoured. The fourth-order constant that is left isn't calculated. In a metal it is usually some hundredths of a MJ/m³, but can be much more where an atom has a large orbital moment."]}, "run_times": {"this_property": ["r²SCAN single point with force-theorem magnetic anisotropy (16 atoms, 6×6×6 k-mesh, spin-polarised): 37 s on 16 vCPUs (AMD EPYC)."]}}